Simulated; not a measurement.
{"formula": "SrPaF6", "space_group": "Fm-3m", "property": "refractive index and optical absorption", "method": {"name": "r²SCAN by independent particles, moved to HSE06's gap, without excitons, local fields, phonons or spin–orbit coupling", "program": "dft", "known_error": "We have no test on magnets, and in our tests on 54 other crystals with direct gaps over 1.2 eV, it missed the refractive index measured below the gap by 3% on average."}, "notes": ["In a magnet one shift for all transitions is crude, and those within an ion's own shell, which colour many such crystals, are missing. With Pa, spin–orbit coupling could lower the edge by anything from almost nothing to about 1.2 eV, and no value from this spectrum is corrected for that. If p, d or f levels of Pa form a band edge, spin–orbit coupling mixes them, which can brighten a weak or forbidden transition, though not one that parity forbids. r²SCAN misplaces the f levels of Pa, so the transitions from or to them are unreliable.", "Spin–orbit coupling, which is left out, splits a partly filled f shell, and may change the gap and this spectrum markedly.", "The onsets share the error of HSE06's gap. We have no test on such magnets, and in our tests on four magnetic dioxides of actinides HSE06 missed the measured gap by 0.3 eV on average.", "The remaining notes are on the crystal's structure and ground state.", "Few compounds of Pa have been made, so a missing competing phase is likelier than usual.", "A partly filled 5f shell has several states in r²SCAN, and a calculation can end in one that is up to 0.1 eV per atom above the lowest, with another gap and another ranking of the magnetic orders.", "r²SCAN puts the filled 5f levels of protactinium too high and the empty ones too low, so the real gap may be much wider than r²SCAN's, as it was by 1.5 to 2 eV in our tests of three dioxides.", "With spin–orbit coupling a gap in r²SCAN is usually too narrow, so it needn't be nearer the real one than the gap without.", "r²SCAN can choose the wrong magnetic order, or give one to a crystal that really has none."], "caution": "The crystal's structure or ground state is in some doubt; see the notes after the results.", "structure": {"cell": {"a": 9.239}, "sites": [["Sr", "4a", 0, 0, 0], ["Pa", "4b", 0.5, 0.5, 0.5], ["F", "24e", 0.2616, 0, 0]], "relaxed_in": "r²SCAN", "starting_structure": "a calculated one from the Alexandria database"}, "values": {"refractive_index_at_long_wavelengths": 1.36, "electronic_permittivity": 1.86, "refractive_index_at_589_nm": 1.37, "abbe_number": 65, "onset_of_direct_absorption_at_1_per_μm_eV": 5.27, "onset_above_band_gap_eV": 1.97, "onset_of_direct_absorption_at_10_per_μm_eV": 5.35, "direct_absorption_at_589_nm_per_μm": 0, "efficiency_of_an_ideal_solar_cell_0.5_μm_thick_by_direct_absorption_percent": 0.0}, "ground_state": {"method": "r²SCAN", "program": "dft", "energy_above_hull_meV_per_atom": 73, "magnetic_order": "ferromagnetic", "kind_of_order_is_decided_in_this_method": false}, "notes_on_the_results": {"notes": ["Every transition is moved up by 1.41 eV, which makes the least direct gap 3.32 eV, as in HSE06. That is also its band gap, to within 0.02 eV.", "The transition across r²SCAN's least direct gap, at L, is forbidden or nearly so: its Kane energy 2|p|²/m is under 0.01 eV. No transition at that point up to 3.0 eV higher has a mean Kane energy of 1 eV.", "Direct absorption that is under 1 per μm, but can still matter in a thick piece, begins at the least direct gap of 3.32 eV.", "Up to 10 eV, the mean ε₂, smoothed by 0.1 eV, has peaks of 0.56 at 5.6 eV and 1.6 at 9.4 eV.", "The remaining notes are on the crystal's structure and ground state.", "The ground state's moments on protactinium are the spins alone, without the orbital moments that spin–orbit coupling brings. The real moments on protactinium, and their order, may be quite different, or they may vanish.", "The magnetic order is undecided, since the lowest states are too close to rank with confidence."]}, "run_times": {"this_property": ["HSE06 single point, 2 runs (8 atoms, 4×4×4 k-mesh, spin-polarised): 28 to 38 s each on 16 vCPUs (Intel Xeon).", "PBEsol+U single point, 2 runs (8 atoms, 16 k-points, spin-polarised): 5 to 9 s each on 4 vCPUs (Intel Xeon).", "PBEsol+U search for the lowest filling of the orbitals (8 atoms, 16 k-points, spin-polarised, light settings): 5 s on 4 vCPUs (Intel Xeon).", "r²SCAN single point with independent-particle optics, 2 runs (8 atoms, 6×6×6 k-mesh, spin-polarised): 35 s (1 k-point for the optics, 32 empty bands) and 2.4 min (54 empty bands, k·p interpolation between the k-points) on 4 vCPUs (Intel Xeon).", "Together these used 31 vCPU-minutes."]}}